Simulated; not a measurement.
{"formula": "PdCuGa2", "space_group": "P4/mmm", "property": "relaxed structure and formation energy", "method": {"name": "r²SCAN", "program": "dft", "known_error": "On alloys and other crystals with few anions or none in our tests, it missed measured formation enthalpies by 0.05 eV per atom and volumes by 1.5% on average. Its competing phases and elements may have used any of our builds. Put on one zero, their energies agreed within 0.13 meV per atom in nine of ten, but about one magnetic run in fifty ended in another state."}, "notes": ["A learned potential took the relaxation's first steps, and DFT finished it. No distortion of lower symmetry was looked for, except any that an order of spins or orbitals brings, so the crystal may be unstable against one.", "The hull is built from a list of measured and predicted phases of these elements, in the same method. Most of those were relaxed by a learned potential and then loosely by DFT, which in a few left the potential's cell as it was.", "In our tests the cohesive energies of 22 transition metals missed by 0.4 eV per atom on average, and a compound carries its elements' errors in proportion.", "The states at the Fermi level are averaged over about 0.1 eV.", "The formation energy is relative to fcc Pd (ferromagnetic in r²SCAN, unlike the real metal; the moments lower that metal by about 10 meV per Pd atom), fcc Cu and α-Ga.", "Our list of phases has no other structure of this formula, so none was compared."], "values": {"formation_energy_eV_per_atom": -0.288, "energy_above_hull_meV_per_atom": 98, "cohesive_energy_eV_per_atom": 3.71, "band_gap_eV": 0.0, "states_at_fermi_level_per_eV_per_atom": 0.27, "unenhanced_sommerfeld_coefficient_mJ_per_K2_per_mol_of_atoms": 0.64, "density_g_per_cm3": 9.21, "volume_Å3_per_atom": 13.95, "magnetic_order": "none", "dimensions_of_bonding": 3, "is_polar": false, "nearest_neighbours_Å": {"Cu–Ga": 2.6, "Pd–Ga": 2.66}, "neighbours": {"Pd": "8 Ga at 2.66 Å, 2 Cu at 2.87 Å and 4 Pd at 3.12 Å", "Cu": "8 Ga at 2.60 Å and 2 Pd at 2.87 Å", "Ga": "4 Cu at 2.60 Å, 4 Pd at 2.66 Å and 2 Ga at 2.78 and 2.97 Å"}, "shortest_distances_of_other_pairs_Å": {"Cu–Cu": 3.12}, "lowest_mixture_of_other_formulas": [{"formula": "CuGa", "space_group": "C2/m", "share_of_atoms": 0.5, "formation_energy_eV_per_atom": -0.116, "structure_is_from": "our own calculations"}, {"formula": "PdGa", "space_group": "P2_13", "share_of_atoms": 0.5, "formation_energy_eV_per_atom": -0.656, "structure_is_from": "the Materials Project"}], "energy_above_that_mixture_meV_per_atom": 98}, "structure": {"cell": {"a": 3.115, "c": 5.749}, "sites": [["Pd", "1a", 0, 0, 0], ["Cu", "1b", 0, 0, 0.5], ["Ga", "2h", 0.5, 0.5, 0.2585]], "relaxed_in": "r²SCAN", "before_relaxation": {"source": "a calculated one from the Alexandria database", "space_group": "P4/mmm", "cell": {"a": 3.187, "c": 5.743}, "sites": [["Pd", "1a", 0, 0, 0], ["Cu", "1b", 0, 0, 0.5], ["Ga", "2h", 0.5, 0.5, 0.2572]]}}, "notes_on_the_results": {"notes": ["No lower state came from starting with parallel spins."]}, "run_times": {"relaxation_and_ground_state": ["The learned potential PET-MAD, first guess at the structure, which DFT may not use (4 atoms): 18 s on 4 vCPUs (AMD EPYC).", "r²SCAN single point, 4 runs (4 atoms): from 6 s (576 k-points, light settings) to 11 s (576 k-points, spin-polarised, light settings) on 4 vCPUs (Intel Xeon), summing to 37 s.", "r²SCAN relaxation (4 atoms, 640 k-points, 7 steps): 15 s on 4 vCPUs (Intel Xeon).", "r²SCAN relaxation (4 atoms, 3,600 k-points, 6 steps): 8 s on 16 vCPUs (AMD EPYC).", "r²SCAN single point with band energies (4 atoms, 810 k-points, bands at 337 k-points): 15 s on 4 vCPUs (Intel Xeon).", "Together these used 7.8 vCPU-minutes."]}}